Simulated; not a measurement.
{"formula": "Mn6O5F7", "space_group": "P1", "property": "effective masses", "method": {"name": "r²SCAN+U without spin–orbit coupling or phonons, as the bare bands' conductivity masses, averaged over each edge's carriers at 300 K", "program": "The DFT code and BoltzTraP2 26.3.1"}, "notes": ["A carrier's mass is the harmonic mean over directions.", "The distance to the next band is the least at one k-point, among the states within 0.1 eV of the edge.", "The moments are held in their order, which a real crystal may have lost at 300 K. Another order, even of nearly the same energy, can halve or double a heavy mass.", "Values are capped at 50 mₑ. A heavier mass is only rough, and the interpolation's noise can make it far too light.", "These masses can depend strongly on the U, and with the same U two codes differed by a quarter in one of our tests. Real carriers in such a crystal may hop as small polarons, which are left out.", "The remaining notes are on the crystal's structure and ground state.", "In our tests on five chlorides and bromides, the gap in r²SCAN with a U was up to 1.5 eV too narrow. We have tested no fluoride, whose gap may be several eV too narrow.", "r²SCAN+U can choose the wrong magnetic order, or give one to a crystal that really has none."], "caution": "Some of these results are doubtful; see the notes after them.", "structure": {"cell": {"a": 4.698, "b": 5.669, "c": 7.814, "alpha": 84.42, "beta": 87.02, "gamma": 84.17}, "sites": [["Mn", "1a", 0, 0, 0], ["Mn", "1a", -0.003, 0.3452, 0.6641], ["Mn", "1a", 0.4819, 0.1805, 0.3456], ["Mn", "1a", 0.5199, 0.8401, 0.6408], ["Mn", "1a", 0.5419, 0.5403, 0.0088], ["Mn", "1a", 0.9999, 0.6743, 0.3196], ["O", "1a", 0.2918, 0.1316, 0.5642], ["O", "1a", 0.3013, 0.4669, 0.2355], ["O", "1a", 0.7083, 0.8893, 0.4254], ["O", "1a", 0.7169, 0.5586, 0.7547], ["O", "1a", 0.8382, 0.737, 0.0967], ["F", "1a", 0.1774, 0.2818, 0.8982], ["F", "1a", 0.1922, 0.6332, 0.5436], ["F", "1a", 0.2402, 0.9694, 0.2015], ["F", "1a", 0.2944, 0.8066, 0.8599], ["F", "1a", 0.7204, 0.2168, 0.1278], ["F", "1a", 0.7814, 0.0594, 0.7841], ["F", "1a", 0.7995, 0.3802, 0.4441]], "relaxed_in": "r²SCAN+U (U = 1.7 eV on Mn)", "starting_structure": "a calculated one from the Materials Project"}, "values": {"electron_mass_mₑ": 5.6, "electron_masses_by_direction_mₑ": {"along [1−10]": 2.4, "at 12° from [110]": 9.2, "normal to the ab plane": "over 50"}, "electron_density_of_states_mass_mₑ": 5.8, "effective_density_of_conduction_states_at_300_K_per_cm3": 3.5e+20, "distance_to_the_next_conduction_band_of_its_spin_eV": 0.08, "hole_mass_mₑ": 3.6, "hole_masses_by_direction_mₑ": {"at 21° from the normal to the bc plane": 1.7, "at 16° from [110]": 3.8, "normal to the ab plane": "over 50"}, "hole_density_of_states_mass_mₑ": 3.3, "effective_density_of_valence_states_at_300_K_per_cm3": 1.5e+20, "distance_to_the_next_valence_band_of_its_spin_eV": 0.46}, "ground_state": {"method": "r²SCAN+U", "program": "dft", "energy_above_hull_meV_per_atom": 53, "magnetic_order": "antiferromagnetic"}, "notes_on_the_results": {"notes": ["Electrons: 2.35 mₑ along [1−10], 9.25 at 12° from [110] and 11000 normal to the ab plane, with a harmonic mean of 5.62. Their density-of-states mass, with all bands and valleys, is 5.75 mₑ. At the edge's own wavevector, the next band of its spin lies 0.19 eV higher. Among the states within 0.1 eV of the edge, that vertical distance falls to about 0.08 eV.", "Holes: 1.72 mₑ at 21° from the normal to the bc plane, 3.84 at 16° from [110] and over 100000 normal to the ab plane, with a harmonic mean of 3.56. Their density-of-states mass, with all bands and valleys, is 3.31 mₑ. At the edge's own wavevector, the next band of its spin lies 0.69 eV lower. Among the states within 0.1 eV of the edge, that vertical distance falls to about 0.46 eV.", "The gap of these bands, 0.84 eV, is well under HSE06's, 1.79, but HSE06 can overstate the gaps of such compounds, so either may be the nearer.", "The magnetic cell is twice as large as the crystal's primitive cell. That folds the bands, so the next band can be the same one, brought from another wavevector.", "The remaining notes are on the crystal's structure and ground state.", "Another structure of this formula, one from the Materials Project in space group C2, lies 16 meV per atom below the crystal."], "on_the_method": {"known_error": "We have no test on magnets or on bands as narrow as its electrons' and holes', whose masses depend strongly on the functional and the U, and whose real carriers often hop as small polarons."}}, "run_times": {"this_property": ["r²SCAN+U single point with band energies, 5 runs (36 atoms, 96 k-points, spin-polarised): from 1.9 min (bands at 26 k-points) to 16 min (bands at 320 k-points) on 16 vCPUs (Intel Xeon), summing to 36 min.", "BoltzTraP2, band interpolation and Boltzmann transport (36 atoms, 10 bands, 349 irreducible k-points): 6 s on 4 vCPUs (AMD EPYC).", "Together these used 9.7 vCPU-hours."]}}